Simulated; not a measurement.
{"formula": "C12H36Cl3CrO6S6", "space_group": "R-3", "property": "electric field gradients and quadrupole couplings", "method": {"name": "r²SCAN+rVV10", "program": "dft", "known_error": "In our tests on 74 crystals, none a known magnet or with a U, 83 quadrupole couplings lay typically 10% from the measured ones, but small ones can be far off, and in four salts with nearly degenerate d orbitals Fe's Mössbauer splittings were mostly 1.6 to 3 times too large."}, "notes": ["The gradients are for atoms at rest. Vzz is the tensor's principal value of largest size. A coupling is the size of eQVzz/h, for the isotope's tabulated quadrupole moment Q (Stone, IAEA, INDC(NDS)-0833, 2021). A site's number counts its element's sites in the structure's order.", "The gradients are those of the magnetic state, whose order, uneven filling of the orbitals or slight distortion can give a site a gradient or an asymmetry that the structure's symmetry forbids. Where it makes a site's atoms differ, the largest is given. An NQR line leaves out the hyperfine field of that order, which would split it.", "Our tests had no ²H. Where water or a CH₃, NH₃ or NH₄ group turns, a measured coupling is an average, and can be far smaller.", "The remaining notes are on the crystal's structure and ground state.", "Without a U, the gap in r²SCAN+rVV10 of a compound with moments on an open d shell can be several times too narrow.", "r²SCAN+rVV10 can choose the wrong magnetic order, or give one to a crystal that really has none."], "caution": "The crystal's structure or ground state is in some doubt; see the notes after the results.", "values": {"sites": {"Cr": {"Vzz_1e21_V_per_m2": -0.51, "asymmetry": 0.0, "isotope": "53Cr", "quadrupole_coupling_size_MHz": 1.86, "highest_NQR_line_MHz": 0.928}, "H1": {"Vzz_1e21_V_per_m2": 2.74, "asymmetry": 0.06, "isotope": "2H", "quadrupole_coupling_size_MHz": 0.189, "highest_NQR_line_MHz": 0.145}, "H2": {"Vzz_1e21_V_per_m2": 2.48, "asymmetry": 0.04, "isotope": "2H", "quadrupole_coupling_size_MHz": 0.171, "highest_NQR_line_MHz": 0.13}, "H3": {"Vzz_1e21_V_per_m2": 2.71, "asymmetry": 0.03, "isotope": "2H", "quadrupole_coupling_size_MHz": 0.187, "highest_NQR_line_MHz": 0.142}, "H4": {"Vzz_1e21_V_per_m2": 2.6, "asymmetry": 0.05, "isotope": "2H", "quadrupole_coupling_size_MHz": 0.18, "highest_NQR_line_MHz": 0.137}, "H5": {"Vzz_1e21_V_per_m2": 2.6, "asymmetry": 0.04, "isotope": "2H", "quadrupole_coupling_size_MHz": 0.18, "highest_NQR_line_MHz": 0.136}, "H6": {"Vzz_1e21_V_per_m2": 2.68, "asymmetry": 0.04, "isotope": "2H", "quadrupole_coupling_size_MHz": 0.185, "highest_NQR_line_MHz": 0.141}, "C1": {"Vzz_1e21_V_per_m2": 2.56, "asymmetry": 0.13}, "C2": {"Vzz_1e21_V_per_m2": 2.77, "asymmetry": 0.19}, "O": {"Vzz_1e21_V_per_m2": 16.6, "asymmetry": 0.22, "isotope": "17O", "quadrupole_coupling_size_MHz": 10.3, "highest_NQR_line_MHz": 3.06}, "S": {"Vzz_1e21_V_per_m2": -21.5, "asymmetry": 0.57, "isotope": "33S", "quadrupole_coupling_size_MHz": 36.1, "highest_NQR_line_MHz": 19.0}, "Cl1": {"Vzz_1e21_V_per_m2": 0.134, "asymmetry": 0.0, "Vzz_axis": "along c", "isotope": "35Cl", "quadrupole_coupling_size_MHz": 0.265, "highest_NQR_line_MHz": 0.133}, "Cl2": {"Vzz_1e21_V_per_m2": -0.94, "asymmetry": 0.0, "Vzz_axis": "along c", "isotope": "35Cl", "quadrupole_coupling_size_MHz": 1.86, "highest_NQR_line_MHz": 0.932}}}, "structure": {"cell": {"a": 10.494, "c": 20.639}, "sites": [["Cr", "3a", 0, 0, 0], ["H", "18f", 0.0175, 0.2544, 0.6809], ["H", "18f", 0.0147, 0.8047, 0.1871], ["H", "18f", 0.0429, 0.6275, 0.4833], ["H", "18f", 0.0488, 0.4368, 0.9588], ["H", "18f", 0.0345, 0.2602, 0.4925], ["H", "18f", 0.0448, 0.8539, 0.3909], ["C", "18f", 0.0153, 0.7474, 0.3693], ["C", "18f", 0.0235, 0.7247, 0.1561], ["O", "18f", 0.0416, 0.1725, 0.9463], ["S", "18f", 0.0543, 0.5801, 0.7456], ["Cl", "3b", 0, 0, 0.5], ["Cl", "6c", 0, 0, 0.2501]], "relaxed_in": "r²SCAN+rVV10", "starting_structure": "a measured one from the Crystallography Open Database"}, "ground_state": {"method": "r²SCAN+rVV10", "program": "dft", "energy_above_hull_meV_per_atom": 128, "magnetic_order": "ferromagnetic", "kind_of_order_is_decided_in_this_method": false}, "notes_on_the_results": {"notes": ["By Löwdin's projections, Cl1's p orbital along the axis of Vzz holds 1.93 electrons, and the two across it 1.91 each on average; Cl2's p orbital along the axis of Vzz holds 1.94 electrons, and the two across it 1.91 each on average. These counts move charge from anions to cations, so they compare only between sites with like neighbours, and to about 0.03 electron. In our tests an imbalance of under 0.2 electron followed the gradient poorly.", "The remaining notes are on the crystal's structure and ground state.", "The magnetic order is undecided, since the lowest states are too close to rank with confidence. The spins lie 9.2 Å or more apart and hardly couple, so they would be paramagnetic at all but the lowest temperatures."]}, "run_times": {"this_property": ["r²SCAN+rVV10 single point with electric field gradients (64 atoms, 4×4×4 k-mesh, spin-polarised): 61 s on 16 vCPUs (Intel Xeon).", "r²SCAN+rVV10 single point (64 atoms, 4×4×4 k-mesh, spin-polarised): 28 s on 16 vCPUs (AMD EPYC).", "Together these used 24 vCPU-minutes."]}}